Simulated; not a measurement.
{"formula": "Ti3GeN2", "space_group": "P6_3/mmc", "property": "electron–phonon coupling and superconductivity", "method": {"name": "Harmonic phonons and their coupling to the electrons by linear response in r²SCAN, without spin–orbit coupling, and then the isotropic Eliashberg equations, with an assumed μ* of 0.13, the conventional value (arXiv:cond-mat/9604124), which we take at the phonons' root mean square energy", "program": "dft", "known_error": "In our tests on 39 superconductors it gave 0.3 to 5.5 times the measured transition temperature, and typically 1.3 times, on 20 its λ was typically 1.5 times the value inferred from experiment, and a few metals that hardly superconduct, or don't, got transitions of up to 12 K."}, "notes": ["The mesh of phonons stands for a supercell 12 Å wide. The electrons' smearing of 0.4 eV, with which the phonons were calculated, can hide a weak charge-density wave. For the sums over the Fermi surface, the phonons and their coupling were interpolated onto a much denser mesh.", "Our own script gets the gap at 0 K, which is Δ and not 2Δ, from the isotropic transition by Mitrović's fit, the coherence length from that gap, and the penetration depth from λ and the plasma energy, as means over directions for a crystal without defects."], "caution": "Some of these results are doubtful; see the notes after them.", "values": {"electron_phonon_coupling_lambda": 0.53, "lambda_by_the_element_that_moves": {"Ti": 0.32, "Ge": 0.1, "N": 0.12}, "three_lowest_branches_share_of_lambda_percent": 10, "most_strongly_coupled_share_of_the_zone_that_gives_half_of_lambda_percent": 46, "superconducting_temperature_K": 3.1, "superconducting_temperature_at_other_mu_star_K": {"0.10": 5.0, "0.16": 1.7}, "superconducting_temperature_anisotropic_K": 3.6, "superconducting_temperature_by_mcmillans_formula_K": 3.6, "superconducting_temperature_by_allen_and_dynes_formula_K": 3.7, "superconducting_gap_meV": 0.47, "gap_spread_percent": 54, "london_penetration_depth_nm": 67, "coherence_length_nm": 110, "sommerfeld_coefficient_with_phonon_enhancement_mJ_per_K2_per_mol_of_formula_units": 9.0, "states_of_both_spins_at_fermi_level_per_eV_per_atom": 0.42, "plasma_energy_eV": 3.6, "root_mean_square_fermi_speed_1e6_m_per_s": 0.37, "coupling_weighted_logarithmic_mean_phonon_energy_meV": 31, "coupling_weighted_root_mean_square_phonon_energy_meV": 40, "lambda_times_mean_square_phonon_energy_meV2": 860, "phonon_energy_below_which_half_of_lambda_lies_meV": 30, "highest_phonon_energy_meV": 72}, "structure": {"cell": {"a": 2.997, "c": 17.894}, "sites": [["Ti", "2a", 0, 0, 0], ["Ti", "4f", "1/3", "2/3", 0.1341], ["Ge", "2b", 0, 0, 0.25], ["N", "4f", "1/3", "2/3", 0.5685]], "relaxed_in": "r²SCAN", "starting_structure": "a calculated one from the Open Quantum Materials Database"}, "ground_state": {"method": "r²SCAN", "program": "dft", "energy_above_hull_meV_per_atom": 22, "magnetic_order": "none"}, "notes_on_the_results": {"notes": ["The anisotropic transition temperature is from equations that let the gap vary over the Fermi surface, and follow the density of states away from the Fermi level. At a quarter of that temperature, the middle 90% of the states at the Fermi level have gaps of 0.36 to 0.64 meV, a spread of 54% of their mean.", "With an eighth of the points on the mesh for the Fermi surface, λ comes out 3% lower, and the transition 0.4 K lower. The full mesh's density of states is within 3% of the converged one. The phonons' own mesh wasn't refined. At q = (0, 0, 0.5) and q = (0.5, 0, 0.5) in the reciprocal axes of the cell that is given, where a distortion would double the primitive cell, the phonons are merely interpolated, so an instability there could be missed."]}, "run_times": {"this_property": ["r²SCAN single point, 2 runs (12 atoms): 4 s (128 k-points) and 8 s (867 k-points) on 4 vCPUs (AMD EPYC 9R45).", "r²SCAN relaxation (12 atoms, 441 k-points, 3 steps): 4 s on 16 vCPUs (AMD EPYC 9R45).", "r²SCAN DFPT electron–phonon coupling with its ground state, Boltzmann resistivity and Eliashberg equations (12 atoms, 432 k-points, 16-point q-mesh, 8,192-point fine k- and q-mesh): 38 min on 60 vCPUs (AMD EPYC).", "Together these used 38 vCPU-hours."]}}